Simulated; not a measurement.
{"property": "core-level binding energies and their shifts (XPS)", "surface": "hydroxylated monoclinic HfO₂(-111), with 2.3 terminal OH and 2.3 bridging OH per nm²", "species": "InMe3 (trimethylindium), adsorbed whole. 1 of its C is bonded to 1 Hf of the surface; its In is bonded to 1 O of the surface.", "structure_from": "r²SCAN+rVV10 in our DFT code relaxed it, after a search with a learned potential. It's the lowest structure found in which the adsorbate stays whole, and its reactions, which may lead lower, weren't searched for. In that functional it lies at -1.47 eV from the clean slab and the free adsorbate.", "series": ["Core levels after adsorption of the compounds MMe3 on hydroxylated monoclinic HfO₂(-111), with 2.3 terminal OH and 2.3 bridging OH per nm², changing the central atom M", "Core levels after adsorption of InMe3 on hydroxylated crystalline oxides, changing the oxide", "Core levels after adsorption of InMe3 on hydroxylated HfO₂, changing its form and face", "Core levels after adsorption of InMe3 on the metals, nitrides and oxides that meet in selective deposition, changing the surface", "Core levels after adsorption of InMe3 on monoclinic HfO₂(-111), changing how the surface is ended"], "slab": "The slab was cut from the bulk crystal, with 3 trilayers, of which the lowest is held. Water was split on it, at places that were sought with the learned potential PET-MAD and ranked in r²SCAN+rVV10. Its back has the same ending, which is held too. Here its cell has 21 H, 78 O, 36 Hf, In and 3 C in all, on 1.31 nm², which makes 0.76 of the added species per nm². A terminal OH can lean over to bridge two Hf at almost no change of energy, so an adsorbate can move it. On the like face of ZrO₂ every OH is bridging.", "definition": "A binding energy is the energy that takes one electron out of that atom's core shell, with the other electrons relaxed and the nuclei held, as in the main line of an X-ray photoelectron spectrum (XPS). It counts from the clean face's vacuum level, with the substrate's own lines held where they are on the clean face, as spectra are aligned in practice. A measured spectrum counts from the sample's Fermi level, and so lies several eV lower, so it's the distances between the lines here, the substrate's included, that compare with one. A shift is this line less the other, so that a positive one is a higher binding energy. Its initial-state part is the change in the depth of the shell's Kohn–Sham level without a hole, and its final-state part is the rest, which is negative where the hole is better screened. Satellites, multiplets and vibrations are left out.", "method": "Plane-wave PAW DFT in VASP 6.6.1, in r²SCAN, HSE06 and PBEsol, all on that one structure, with a cutoff of 450 eV, real-space projectors, Gaussian smearing of 0.05 eV, the Γ point, and the Coulomb kernel cut off across the vacuum. The PAW files are H, O, Hf_sv_GW, In_d and C. Each energy is the difference of two self-consistent total energies, with and without the hole (ΔSCF). The hole is spherical and has no spin, and the rest of the core is frozen. The runs have no spin. The electron leaves the slab. Our own classical correction turns the thin slab, with a hole in every cell, into a thick solid with one hole. It treats the hole as a charge in a layered dielectric (after Komsa and Pasquarello, Phys. Rev. Lett. 110, 095505, 2013), whose permittivity is the slab's own answer to a field in r²SCAN. With a hole the bands' fillings are held, with few or no empty bands, so VASP's warnings of too few bands and of their order are expected. The energy is minimised until a step gains under 3 meV, or for at most 16 steps (twice, if those still gain over 30), in PBEsol from the ground state's orbitals, and then in each other functional from the last one's. That aims at the state which grows out of the ground state, though where the hole pulls an empty level down, electrons can drift into it. Charges are Bader's, from critic2, and count the hole's own. They're only a rough guide to a shift, since a hole makes its atom's basin swell, and the border between two atoms of one element moves easily. So a species' gain of Bader electrons overstates what the hole draws from the slab, most of all where its atom is bonded to the surface. A bond here is a distance within about 0.4 Å of the sum of two covalent radii.", "scale": "The calculation gives only differences, so each functional is made to match one measured line of each element, which no shift depends on: In 3d5/2 at 443.9 eV from the Fermi level in indium (as given by the X-Ray Data Booklet), with HSE06 made to match r²SCAN on InMe3 gas instead; C 1s at 290.84 eV in CH4 gas (as given by Wang and Chong, 2025); Hf 4f7/2 at 14.2 eV from the Fermi level in hafnium (as given by the X-Ray Data Booklet), with HSE06 made to match r²SCAN on HfCl4 gas instead; O 1s at 539.9 eV in H2O gas (as given by Ozaki et al., 2016). ", "known_errors": "Our lab check was on OH, water and small molecules on oxides, half of them on TiO₂. r²SCAN missed 14 measured shifts between two lines of one element in one sample by 0.30 eV on average, or 11% of their mean size (HSE06 by 0.31 eV and PBEsol by 0.29 eV), and by 1.1 at most, and had the right sign in 14 of the 14 of 0.2 eV or more. It missed 4 distances between lines of unlike elements by 0.34 eV on average, or 0.16% (HSE06 by 0.26 eV and PBEsol by 0.53 eV), and by 0.5 at most. That met our own marks. It had no case like this one, with such a species on this sort of substrate, so these values' errors may be larger. A transition metal's own line in a compound is less sure: r²SCAN missed 6 measured shifts of Ti, Cr, Fe and Co between gases by 0.45 eV on average, or 18% (HSE06 by 0.30 eV). The scale of In and Hf is set in a metallic crystal, and carries over to other materials less well. On such scales r²SCAN's binding energies of gases were off from measurements by -0.1 to +0.1 eV for Sn, -1.2 to -0.3 eV for Ti, -1.1 to -0.3 eV for Cr, +0.3 to +0.4 eV for Fe and +0.2 to +0.9 eV for Co (at most 0.3%), and no other element was tested. A distance between such a line and another element's has that error too, and shifts between like compounds should be surer. On the molecules by which we chose the PAW files, r²SCAN's shifts differed on average from those of all-electron PySCF, whose whole core relaxes, by 0.04 eV for In (2%; 3 molecules; 0.08 eV in the final-state part alone), 0.05 eV for C (1%; 10 molecules; 0.03 eV in the final-state part alone), 0.04 eV for Hf (2%; 3 molecules; 0.25 eV in the final-state part alone) and 0.03 eV for O (2%; 8 molecules; 0.05 eV in the final-state part alone). In tests on a few insulators and semiconductors, a line moved by 0.03 eV on average and 0.16 at most with the holes twice as far apart, at the same coverage (21 holes, in PBEsol); by 0.03 eV on average and 0.10 at most with a thicker slab (9 holes, in PBEsol); by 0.01 eV on average and 0.08 at most with a finer k-mesh (15 holes, in PBEsol); by 0.03 eV on average and 0.13 at most with a cutoff of 600 eV and exact projectors (9 holes, in r²SCAN). Between our thin slabs of one compound, the distance of the substrate's own lines from each other varies by up to about 0.4 eV (0.7 in SrTiO₃). No shift of a surface species from a free molecule was checked against measurements, and such a one also has the error of the face's vacuum level. The lines are for this coverage, and include the field of the species in the other cells. In three PBEsol tests outside metals, a quarter of the coverage moved a line by 0.14 to 0.37 eV, or 14 to 27% of the species' change to the vacuum level. A line also depends on its structure: bonds 0.02 Å shorter moved one molecule's Hf 4f by 0.22 eV.", "substrate": {"about": "Its own lines are of a hole on one atom near the clean slab's middle, which is only 5 Å under its outermost atoms, moved by their initial-state shifts to the mean of that element's atoms there.", "binding_energy_eV": {"Hf 4f7/2": {"r²SCAN": 21.33, "HSE06": 21.31, "PBEsol": 20.97}, "O 1s": {"r²SCAN": 535.2, "HSE06": 535.2, "PBEsol": 535.35}}, "standard_deviation_of_those_atoms'_levels_in_r²SCAN_eV": {"Hf": 0.05, "O": 0.21}, "electronic_permittivity_in_the_slab's_middle_in_r²SCAN": 4.5, "change_of_the_vacuum_level_from_the_clean_face's_in_r²SCAN_eV": -0.23}, "lines": [{"line": "In 3d5/2", "atom": "In1", "which_is": "In in InMe3, bonded to 3 C, and to O of the surface", "atoms_like_it_with_itself": 1, "bond_lengths_ang": {"C": [2.16, 2.18, 2.49], "surface O": [2.22]}, "height_over_the_clean_face's_outermost_heavy_atom_ang": 1.1, "binding_energy_eV": {"r²SCAN": 449.43, "HSE06": 449.44, "PBEsol": 449.33}, "shifts": [{"from": "free InMe3's In bonded to 3 C", "eV": {"r²SCAN": -1.06, "HSE06": -1.06, "PBEsol": -1.17}, "initial-state_part_in_r²SCAN_eV": 0.21, "final-state_part_in_r²SCAN_eV": -1.27}], "in_r²SCAN": {"bader_charge_without_and_with_the_hole_e": [1.44, 1.79], "species'_gain_of_bader_electrons_with_the_hole": 0.23, "correction_for_the_hole's_images_already_included_eV": 2.68}}, {"line": "C 1s", "atom": "C2", "which_is": "C in InMe3, bonded to 3 H and In, and to Hf of the surface", "atoms_like_it_with_itself": 1, "bond_lengths_ang": {"H": [1.09, 1.1, 1.1], "In": [2.49], "surface Hf": [2.41]}, "height_over_the_clean_face's_outermost_heavy_atom_ang": 0.8, "binding_energy_eV": {"r²SCAN": 288.44, "HSE06": 288.51, "PBEsol": 288.53}, "shifts": [{"from": "free InMe3's C bonded to 3 H and In", "eV": {"r²SCAN": -0.9, "HSE06": -0.87, "PBEsol": -0.94}, "initial-state_part_in_r²SCAN_eV": 0.47, "final-state_part_in_r²SCAN_eV": -1.37}], "in_r²SCAN": {"bader_charge_without_and_with_the_hole_e": [-0.45, -1.23], "species'_gain_of_bader_electrons_with_the_hole": 0.24, "correction_for_the_hole's_images_already_included_eV": 2.63}}, {"line": "C 1s", "atom": "C3", "which_is": "C in InMe3, bonded to 3 H and In", "atoms_like_it_with_itself": 2, "bond_lengths_ang": {"H": [1.09, 1.09, 1.09], "In": [2.16]}, "height_over_the_clean_face's_outermost_heavy_atom_ang": 2.5, "binding_energy_eV": {"r²SCAN": 288.71, "HSE06": 288.76, "PBEsol": 288.8}, "shifts": [{"from": "free InMe3's C bonded to 3 H and In", "eV": {"r²SCAN": -0.65, "HSE06": -0.63, "PBEsol": -0.68}, "initial-state_part_in_r²SCAN_eV": 0.35, "final-state_part_in_r²SCAN_eV": -1.0}], "in_r²SCAN": {"bader_charge_without_and_with_the_hole_e": [-0.38, -1.19], "species'_gain_of_bader_electrons_with_the_hole": 0.15, "range_of_the_like_atoms'_initial-state_shifts_from_this_one_eV": [0.0, 0.16], "correction_for_the_hole's_images_already_included_eV": 2.9}}, {"line": "Hf 4f7/2", "atom": "Hf4", "which_is": "surface Hf bonded to 6 O, and to C of the species", "atoms_like_it_with_itself": 1, "bond_lengths_ang": {"O": [2.09, 2.1, 2.14, 2.17, 2.2, 2.23], "species C": [2.41]}, "height_over_the_clean_face's_outermost_heavy_atom_ang": -1.5, "binding_energy_eV": {"r²SCAN": 21.29, "HSE06": 21.27, "PBEsol": 20.93}, "shifts": [{"from": "the substrate's own line", "eV": {"r²SCAN": -0.04, "HSE06": -0.04, "PBEsol": -0.04}, "initial-state_part_in_r²SCAN_eV": -0.03, "final-state_part_in_r²SCAN_eV": -0.01}], "in_r²SCAN": {"bader_charge_without_and_with_the_hole_e": [2.62, 2.71], "correction_for_the_hole's_images_already_included_eV": 2.39}}, {"line": "O 1s", "atom": "O5", "which_is": "surface O bonded to H and Hf, and to In of the species", "atoms_like_it_with_itself": 1, "bond_lengths_ang": {"H": [0.96], "Hf": [2.08], "species In": [2.22]}, "height_over_the_clean_face's_outermost_heavy_atom_ang": 0.1, "binding_energy_eV": {"r²SCAN": 536.45, "HSE06": 536.42, "PBEsol": 536.44}, "shifts": [{"from": "the substrate's own line", "eV": {"r²SCAN": 1.25, "HSE06": 1.23, "PBEsol": 1.1}, "initial-state_part_in_r²SCAN_eV": 0.27, "final-state_part_in_r²SCAN_eV": 0.98}], "in_r²SCAN": {"bader_charge_without_and_with_the_hole_e": [-1.29, -0.82], "correction_for_the_hole's_images_already_included_eV": 2.54}}], "agreement_of_the_functionals": {"shifts_whose_sign_they_agree_on": 4, "shifts_whose_sign_they_disagree_on": 0, "other_shifts_within_0.1_eV_of_zero_in_one_or_more": 1, "their_mean_span": "0.08 eV, or 10% of the shifts' mean size"}, "clean_face's_top_atoms'_binding_energies_in_r²SCAN_eV": ["O bonded to H and Hf, 0.0 Å deep: 535.96", "Hf bonded to 7 O, 1.9 Å deep: 21.28", "Hf bonded to 7 O, 2.2 Å deep: 21.59", "O bonded to H and 2 Hf, 0.6 Å deep: 536.22", "O bonded to 3 Hf, 1.3 Å deep: 534.75", "O bonded to 3 Hf, 1.2 Å deep: 535.15", "Hf bonded to 6 O, 1.9 Å deep: 21.52", "O bonded to 4 Hf, 2.8 Å deep: 535.51", "O bonded to 3 Hf, 2.0 Å deep: 534.75", "O bonded to 3 Hf, 1.7 Å deep: 535.11", "O bonded to 3 Hf, 3.2 Å deep: 535.19"], "structure": {"about": "In Å, with z along the outward normal. The atoms with lines are numbered, and the rest of the species and the slab's nearest atoms follow.", "cell_ang": [[11.87, 0.0, 0.0], [-4.945, 11.033, 0.0], [0.0, 0.0, 24.0]], "atoms": ["In1 0.00 0.00 0.00", "C2 -2.01 -1.45 -0.26", "C3 0.95 -1.30 1.43", "Hf4 -1.41 -1.45 -2.60", "O5 1.89 0.70 -0.93", "C -0.96 1.95 0.07", "H -0.93 2.31 1.10", "H -2.01 1.89 -0.23", "H -0.42 2.72 -0.51", "H 1.45 -0.72 2.21", "H 1.71 -1.91 0.92", "H 0.23 -1.97 1.91", "H -2.29 -0.73 0.52", "H -2.99 -1.58 -0.75", "H -1.78 -2.39 0.24", "H 2.71 0.42 -0.53", "Hf 1.94 0.69 -3.01", "O -0.33 -2.33 -4.16", "O -0.05 0.14 -2.66", "O -3.15 -1.43 -3.84", "O -2.29 -3.44 -2.44", "H -3.18 3.71 -0.53", "O -2.47 0.45 -2.31", "O 0.42 -2.33 -1.68", "H -3.88 -3.66 -0.50", "H 0.28 -2.88 -0.91", "O 3.98 0.28 -2.41", "O -1.64 4.00 -2.42", "Hf -1.21 1.98 -2.94", "O -4.66 -3.64 -1.07", "O 0.81 2.52 -2.92", "O -3.98 3.76 -1.06", "H -4.76 2.19 -1.30", "Hf -4.36 -3.04 -3.00", "O -5.95 -5.93 -1.70", "O -5.45 -1.18 -2.78", "Hf 1.39 -3.27 -3.31", "O 2.34 -1.28 -3.68", "Hf -4.24 0.41 -3.30"]}, "run_times": ["the ground state of a slab in VASP, in PBEsol and then r²SCAN and then HSE06, with its answer to a field (139 atoms): 2,511 s on 16 vCPUs (AMD EPYC).", "a core hole of a slab in VASP, in PBEsol and then r²SCAN and then HSE06, 5 runs (139 atoms): 1,891 to 2,890 s each on 16 vCPUs (AMD EPYC, Intel Xeon)."]}